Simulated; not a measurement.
{"formula": "Bi2SnS4", "space_group": "C2/m", "property": "spin–orbit splittings at the band edges", "method": {"name": "r²SCAN with spin–orbit coupling", "program": "dft", "known_error": "In our tests on 11 semiconductors with no atom heavier than tellurium, r²SCAN's split-off energies were typically 5% under the measured ones (in Carrier and Wei, arXiv:cond-mat/0403409), while its gaps are usually too narrow, and its spin splittings have had only one test against measurement (Sakano et al., arXiv:1205.3005)."}, "notes": ["The bands, and so the gap, were made self-consistent with spin–orbit coupling, with no atom moved.", "The crystal has an inversion, which with time reversal keeps every level twofold, so no band's spins are split.", "Coordinates of k are in the reciprocal axes of the conventional cell.", "The remaining notes are on the crystal's structure and ground state.", "The ground state's two gaps alone don't show whether spin–orbit coupling has inverted the bands.", "Without spin–orbit coupling, the gap in r²SCAN+rVV10 of a compound of Pb, Bi or Po can be far wider than the real one, as it is in PbTe and Bi₂Te₃.", "With spin–orbit coupling a gap in r²SCAN+rVV10 is usually too narrow, unless the bands are inverted, so it needn't be nearer the real one than the gap without."], "caution": "Some of these results are doubtful; see the notes after them.", "values": {"r²SCAN_gap_without_the_coupling_eV": 0.57, "r²SCAN_gap_with_the_coupling_eV": 0.16, "valence_top_at": "near k = (1, 0.29, 0)", "conduction_bottom_at": "Γ", "valence_spin_splitting_meV": 0, "valence_spin_splitting_coefficient_α_eV_Å": 0, "conduction_spin_splitting_meV": 0, "conduction_spin_splitting_coefficient_α_eV_Å": 0}, "measured": ["Measured on SnBi2S4 (hexagonal): band gap 0.54 eV."], "structure": {"cell": {"a": 15.126, "b": 4.022, "c": 6.908, "beta": 115.02}, "sites": [["Bi", "4i", 0.2709, 0, 0.2772], ["Sn", "2a", 0, 0, 0], ["S", "4i", 0.127, 0, 0.4519], ["S", "4i", 0.3654, 0, 0.0074]], "relaxed_in": "r²SCAN+rVV10", "starting_structure": "a calculated one from the Alexandria database"}, "ground_state": {"method": "r²SCAN+rVV10", "program": "dft", "energy_above_hull_meV_per_atom": 88, "magnetic_order": "none"}, "notes_on_the_results": {"notes": ["In so narrow a gap the coupling may have inverted the bands, which this calculation doesn't check.", "Without the coupling, neither edge is a threefold level that lies clear of the other bands, so no split-off energy is given.", "The remaining notes are on the crystal's structure and ground state.", "Another structure of this formula, one built by analogy with a form of PbBi₂S₄, in space group Pnma, lies 66 meV per atom below the crystal."]}, "run_times": {"this_property": ["r²SCAN single point, 2 runs (7 atoms): 10 s (48 k-points) and 16 s (192 k-points) on 4 vCPUs (Intel Xeon).", "r²SCAN single point with band energies (7 atoms, 135 k-points, bands at 205 k-points): 8 s on 16 vCPUs (AMD EPYC).", "r²SCAN single point with band energies, 3 runs (7 atoms, 135 k-points): from 10 s (bands at 21 k-points) to 13 s (bands at 10 k-points) on 4 vCPUs (Intel Xeon), summing to 33 s.", "r²SCAN+SOC single point with band energies (7 atoms, 80 k-points, with a search for the band edges over many further k-points): 10 s on 16 vCPUs (AMD EPYC).", "Together these used 8.7 vCPU-minutes."]}}